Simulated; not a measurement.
{"title": "A matched pair for the selective deposition of Mo: MoO₂Br₂, with SiMe₂(NMe₂)₂ as the inhibitor, on TiN(100) and on SiO₂", "precursor": "MoO₂Br₂ [dibromodioxomolybdenum]", "inhibitor": "SiMe₂(NMe₂)₂ [bis(dimethylamino)dimethylsilane]", "co-reactant": "H₂ [hydrogen]", "series": ["Selective deposition: each precursor, after SiMe₂(NMe₂)₂ [bis(dimethylamino)dimethylsilane], on two surfaces. The first is bare TiN(100), and the second is amorphous SiO₂ with 4.1 OH per nm²", "Selective deposition: MoO₂Br₂ [dibromodioxomolybdenum], after each inhibitor, on two surfaces. The first is bare TiN(100), and the second is amorphous SiO₂ with 4.1 OH per nm²"], "method": "Plane-wave PAW DFT, on periodic slabs. Learned potentials quenched any glass and proposed the poses and paths, and r²SCAN+rVV10 refined the lowest, so it gives the structures, bond lengths and charges. The other functionals' energies are single points on those structures, with hybrids only where the slab has a gap. A lower pose or path may exist, and only a few sorts of first reaction were searched. On a layer those were up to three sorts at what is left of the surface, and one attack on the inhibitor.", "known_errors": "Such calculations failed our test of whether they predict a measured selectivity. A kinetic rule, which we fixed beforehand, turned their energies into a call of growth on one surface, on the other, or with no selectivity. It was right for 22 of 50 published cases (44%), where always saying “no selectivity” is right for 25. Of the 25 selective cases it got 6 and had 3 backwards, and it called 9 of the other 25 selective. Where all the functionals agreed it was right for 19 of 38. On 24 further cases it got 11, as does that same guess. This tests the slabs, the energies and that rule together, and says nothing of any one energy's accuracy. The simpler comparisons of rates that are given here weren't tested themselves, and neither they nor the methods' agreement should be read as a forecast of whether or where a film grows. Each surface is one small, ideal patch, which is taken to stay as it is. A rate is that of the most reactive site that was found, however scarce, so a face with few such sites can seem as reactive as one with many. Steps, grain boundaries, dirt, later reactions, the precursor's decomposition in the gas and the growth of nuclei are left out, so a ratio of first steps' rates isn't a film's selectivity. This method's transition states missed our check against measurements: r²SCAN+rVV10 put 18 of 19, mostly of small molecules on silicon and metals, lower against the gas than experiments do, and was off by 0.38 eV on average (76% of their mean size, or 3.7 decades in a rate at 250 °C), and rev-vdW-DF2 by 0.30 eV (59%). A second check judged r²SCAN+rVV10's mean errors by pass marks that we fixed beforehand. Its measurements are mostly of small molecules, and its desorptions mostly of weakly bound ones, near 200 K. The 55 free-energy barriers to desorption from metals were 22% off, mostly too high, which passes, but is no better than guessing one value for all (rev-vdW-DF2 was 30% off, mostly too low, and misses). Without Au and Ag r²SCAN+rVV10's error is 32%, which would miss. The 31 on bare oxides and graphite were 18% off, which passes (rev-vdW-DF2 was 29% off, and misses). The 20 prefactors of desorption were 1.5 decades off, mostly too high, which only just passes, but is no better than guessing one value for all. The 16 free-energy barriers to a first reaction on metals were 26% off, mostly too low, which misses (rev-vdW-DF2 was 26% off, mostly too low, and misses). The 14 free-energy barriers to a layer's decomposition on metals were 51% off, mostly too high, which misses, and is no better than guessing one value for all (rev-vdW-DF2 was 50% off, and misses). The worst was four times too high, in a perfect layer that left its fragments no free site, and 3 more layers gave no value. The 10 chances that a precursor reacts at a collision were 4.2 decades off, too high in 8, which misses, and is no better than guessing one value for all (rev-vdW-DF2 was 4.0 decades off, too high in 8, and misses). About half of those references are our estimates from the dose that saturates a face, whereas the calculation is for its best site. The 12 chances that H₂ or CH₄ reacts at a collision with a metal were 1.6 decades off, too high in 12, which passes (rev-vdW-DF2 was 1.0 decades off, too high in 10, and passes). The 43 full layers' densities were 27% off, which misses. On metals the outcome was right for 42 of 43 molecules that react on heating, and 18 of 27 that leave whole, which misses. Another 5 of its slowest cases hadn't ended. No rate was checked for a precursor of Mo, Ru or Hf, on a native oxide, or for any precursor on a layer. The SiO₂ slab isn't in its lowest form. The values here count from the slab as it was prepared, unless they say otherwise.", "definitions": "Energies are electronic ones, in eV, with no zero-point term. A binding energy, a top and a reaction energy count from the surface and the molecule apart, and are negative where they lie lower. A reaction's top is its highest saddle, or what stands in for one, and its products may lie higher still. Its barrier is that top above the whole molecule's bound state, as it's given. No barrier was searched between that state and the gas or a path's start, so the desorption barrier is taken as the binding's size. A reaction's values are those of the site where its path was followed, and its product may lie lower at another. A table of the fastest reaction's rates takes each method's own fastest at each temperature. But on a layer each reaction's way in from the gas was followed too, and gives the top where it's the harder step. A layer's loss counts from the intact layer, with any co-reactant apart. It's that of one of the better-held molecules, so a weaker one may go sooner, and the last ones later. A method that has no value for it is given r²SCAN+rVV10's in the fates. Those and the uptakes are a freshly dosed layer's, before any co-reactant. A star marks what is bound to the surface, and ·H a molecule or ligand that has taken up a hydrogen.", "rates": {"about": "Rates are by transition-state theory, from each named method's energies on r²SCAN+rVV10's structures, with a value for each temperature. The spread is the range of the methods' logarithms. rev-vdW-DF2 and optB88-vdW are close kin, so their agreement shows little. Gases are ideal, with their translation, rigid rotation, symmetry number and spin. Calculated vibrations are r²SCAN+rVV10's harmonic ones, of the whole molecule and of the surface's light atoms that it engages. A small imaginary one counts as real, and any under 50 cm⁻¹ is raised to that. Vibrations from the clean face are r²SCAN+rVV10's harmonic ones for the same sort of state without the inhibitor, so they leave out any entropy that crowding takes. Estimated vibrations come from a rule of ours, which turns a gas's rigid motions into soft vibrations and is fitted to calculated ones, so their prefactors are only typical ones. On 919 calculated states, most of them outside that fit, it misses the free energy's thermal part by 12% on average (about 13-fold in a rate at 280 °C), and by far more with bulky ligands, so it's shifted to match a like calculated state where there is one. Every site is taken to cover 0.2 nm², to match the calculated one, to ignore its neighbours and to trap each molecule that strikes it while it's empty. Desorption follows from that by detailed balance. “At once” marks a constant over kT/h, about 10¹³ s⁻¹, where this theory fails and no spread is given. A reaction's rate is how fast an unreacted site is converted for good, if that were its only reaction. A product can fall back until its by-product leaves, or until a further step uses it up, which is assumed to take a second. Only the time that a site spends unreacted is counted, so a rate can exceed that step's. A layer's group that leaves as a molecule counts as lost only once it's in the gas. An H atom that splits off an arriving molecule on a metal is assumed not to return. The rate includes the wait for a molecule, so it can't exceed the collisions, and methods that all reach that limit may still differ on the barrier. Tunnelling, other conformers and a weakly bound molecule's free gliding are left out, so the spread isn't the whole error. These are single steps on an ideal face, and not rates of growth.", "celsius": [250, 400, 550], "pressures_Pa": {"precursor": 10, "inhibitor": 100, "co-reactant": 100}}, "surfaces": {"TiN(100)": {"is": "bare TiN(100)", "work_function_eV": {"r²SCAN+rVV10": 2.79}}, "SiO₂": {"is": "amorphous SiO₂ with 4.1 OH per nm²", "note": "This is one patch of 1.5 nm² of one glass, whose sites differ from each other and from other patches'. It has strained small rings, and hollows about 5 Å deep.", "slab's_band_edges_from_the_vacuum_eV": {"r²SCAN+rVV10": {"highest_filled": -8.15, "lowest_empty": -1.93}, "HSE06-D3(BJ)": {"highest_filled": -9.09, "lowest_empty": -1.75}}}}, "precursor_on_the_clean_surfaces": {"TiN(100)": {"cell": "1.16 nm², 104 atoms before the gas, 3×3 k-points and 540 eV", "whole_molecule": {"held_by": "2 bonds between its O and the face's Ti, 1 bond between its Mo and the face's N and 2 bonds between its Br and the face's Ti", "shortest_distances_Å": {"its O to the face's Ti": 1.9, "its Mo to the face's N": 2.03, "its Br to the face's Ti": 2.62}, "its_most_stretched_bond": "Mo–Br, by 12%", "bader_charge_of_the_bound_molecule_e": -1.55, "binding_energy_eV": {"r²SCAN+rVV10": -4.87, "rev-vdW-DF2": -4.15, "optB88-vdW": -4.35, "spread": "0.72 eV (15%)"}, "vibrations": "calculated", "desorption": {"log10_prefactor_per_second_at_400_C": 18.5, "log10_rate_constant_per_second": {"r²SCAN+rVV10": [-27.2, -17.0, -10.6], "rev-vdW-DF2": [-20.3, -11.6, -6.2], "optB88-vdW": [-22.2, -13.1, -7.4], "spread": [6.9, 5.4, 4.4]}}}, "fastest_reaction_by_r²SCAN+rVV10_at_400_C": {"equation": "MoO₂Br₂ → MoO₂Br* + Br*", "doubts": ["Some of these results are doubtful; see the notes after them."], "sort": "scission of its Mo–Br bond", "lengths_at_its_top_Å": {"Mo–Br, parting": 4.06}, "bader_charge_of_the_gas's_atoms_at_its_end_e": -1.63, "reaction_energy_eV": {"r²SCAN+rVV10": -4.33, "rev-vdW-DF2": -3.59, "optB88-vdW": -3.83, "spread": "0.74 eV (17%)"}, "vibrations": "calculated", "log10_prefactor_per_second_at_400_C": 12.6, "notes_on_the_results": {"doubts": ["By r²SCAN+rVV10 at 400 °C its product mostly falls back, so its rate rests on the assumed further step, and would be higher if that is quicker."]}}}, "SiO₂": {"cell": "1.45 nm², 101 atoms before the gas, 1×1 k-points and 540 eV", "whole_molecule": {"held_by": "2 hydrogen bonds between its O and the face's H", "shortest_distances_Å": {"its O to the face's H": 1.87}, "bader_charge_of_the_bound_molecule_e": 0.04, "binding_energy_eV": {"r²SCAN+rVV10": -0.89, "rev-vdW-DF2": -0.82, "optB88-vdW": -1.07, "HSE06-D3(BJ)": -1.15, "ωB97M-V": -0.86, "spread": "0.33 eV (37%)"}, "vibrations": "calculated", "desorption": {"log10_prefactor_per_second_at_400_C": 17.6, "log10_rate_constant_per_second": {"r²SCAN+rVV10": [10.3, 11.9, 12.9], "rev-vdW-DF2": [10.9, 12.4, "at once"], "optB88-vdW": [8.6, 10.6, 11.8], "HSE06-D3(BJ)": [7.8, 10.0, 11.4], "ωB97M-V": [10.6, 12.1, 13.1], "spread": [3.1, 2.4, null]}}}, "fastest_reaction_by_r²SCAN+rVV10_at_400_C": {"equation": "O–H* + MoO₂Br₂ → O–MoO₂Br* + HBr", "sort": "exchange of its Br with the face's O–H", "lengths_at_its_top_Å": {"O–H, parting": 1.15, "H–Br, forming": 1.75, "Mo–O, forming": 2.05}, "reaction_energy_with_the_by_product_in_the_gas_eV": {"r²SCAN+rVV10": 0.16, "rev-vdW-DF2": 0.26, "optB88-vdW": 0.13, "HSE06-D3(BJ)": 0.12, "ωB97M-V": 0.05, "spread": "0.21 eV (131%)"}, "desorption_barrier_of_the_by_product_eV": {"r²SCAN+rVV10": 0.38, "rev-vdW-DF2": 0.34, "optB88-vdW": 0.39, "HSE06-D3(BJ)": 0.4, "ωB97M-V": 0.32, "spread": "0.08 eV (21%)"}, "vibrations": "calculated", "log10_prefactor_per_second_at_400_C": 12.6}, "other_reactions": [{"equation": "O–H* + MoO₂Br₂ → O–MoOBr₂(OH)*", "r²SCAN+rVV10": {"reaction_energy_eV": -0.39}, "notes_on_the_results": {"doubts": ["At 400 °C its product mostly falls back."]}}]}}, "inhibitor_on_the_clean_surfaces": {"TiN(100)": {"cell": "1.16 nm², 104 atoms before the gas, 3×3 k-points and 510 eV", "whole_molecule": {"held_by": "2 bonds between its N and the face's Ti", "shortest_distances_Å": {"its N to the face's Ti": 2.5}, "its_most_stretched_bond": "Si–N, by 4%", "bader_charge_of_the_bound_molecule_e": -0.07, "binding_energy_eV": {"r²SCAN+rVV10": -1.43, "rev-vdW-DF2": -1.17, "optB88-vdW": -1.4, "spread": "0.26 eV (18%)"}, "vibrations": "calculated", "desorption": {"log10_prefactor_per_second_at_400_C": 20.2, "log10_rate_constant_per_second": {"r²SCAN+rVV10": [7.8, 10.6, 12.3], "rev-vdW-DF2": [10.3, 12.5, "at once"], "optB88-vdW": [8.2, 10.9, 12.6], "spread": [2.5, 1.9, null]}}}, "fastest_reaction_by_r²SCAN+rVV10_at_400_C": {"equation": "SiMe₂(NMe₂)₂ → SiMe₂(NMe₂)* + NMe₂*", "doubts": ["Some of these results are doubtful; see the notes after them."], "sort": "scission of its Si–NMe₂ bond", "lengths_at_its_top_Å": {"Si–N, parting": 2.28}, "bader_charge_of_the_gas's_atoms_at_its_end_e": 0.17, "reaction_energy_eV": {"r²SCAN+rVV10": -1.52, "rev-vdW-DF2": -1.19, "optB88-vdW": -1.42, "spread": "0.33 eV (22%)"}, "vibrations": "calculated", "log10_prefactor_per_second_at_400_C": 11.1, "notes_on_the_results": {"doubts": ["By r²SCAN+rVV10 at 400 °C its product mostly falls back, so its rate rests on the assumed further step, and would be higher if that is quicker.", "Its reaction energy is that of a lower form of the product, to which no way was calculated."]}}, "other_reactions": [{"equation": "SiMe₂(NMe₂)₂ → C₆H₁₇N₂Si* + H*, by C–H scission, with the H going to the face's N", "r²SCAN+rVV10": {"reaction_energy_eV": -0.26}, "notes_on_the_results": {"doubts": ["At 400 °C its product mostly falls back."]}}, {"equation": "SiMe₂(NMe₂)₂ → C₆H₁₇N₂Si* + H*, by C–H scission, on the face's metal atoms", "r²SCAN+rVV10": {"reaction_energy_eV": -1.25}}]}, "SiO₂": {"cell": "1.45 nm², 101 atoms before the gas, 1×1 k-points and 540 eV", "whole_molecule": {"held_by": "2 hydrogen bonds between its N and the face's H", "shortest_distances_Å": {"its N to the face's H": 1.6}, "bader_charge_of_the_bound_molecule_e": 0.17, "binding_energy_eV": {"r²SCAN+rVV10": -1.3, "rev-vdW-DF2": -1.23, "optB88-vdW": -1.45, "HSE06-D3(BJ)": -1.28, "ωB97M-V": -1.21, "spread": "0.24 eV (18%)"}, "vibrations": "calculated", "desorption": {"log10_prefactor_per_second_at_400_C": 20.0, "log10_rate_constant_per_second": {"r²SCAN+rVV10": [8.5, 11.1, 12.7], "rev-vdW-DF2": [9.1, 11.5, 13.1], "optB88-vdW": [7.0, 9.9, 11.8], "HSE06-D3(BJ)": [8.6, 11.2, 12.8], "ωB97M-V": [9.3, 11.7, 13.2], "spread": [2.3, 1.8, 1.4]}}}, "fastest_reaction_by_r²SCAN+rVV10_at_400_C": {"equation": "O–H* + SiMe₂(NMe₂)₂ → O–SiMe₂(NMe₂)* + HNMe₂", "sort": "exchange of its NMe₂ with the face's O–H", "lengths_at_its_top_Å": {"O–H, parting": 1.95, "H–N, forming": 1.02, "Si–O, forming": 2.2}, "desorption_barrier_of_the_by_product_eV": {"r²SCAN+rVV10": 0.41, "rev-vdW-DF2": 0.37, "optB88-vdW": 0.54, "HSE06-D3(BJ)": 0.41, "ωB97M-V": 0.45, "spread": "0.17 eV (41%)"}, "vibrations": "calculated", "log10_prefactor_per_second_at_400_C": 11.3}}}, "inhibitor_layers": {"TiN(100)": {"form": "a layer of SiC₄H₁₂N and C₂H₆N from SiMe₂(NMe₂)₂, held by Si–N and N–Ti bonds (SiMe₂(NMe₂)₂ → SiC₄H₁₂N* + C₂H₆N*)", "molecules_in_the_cell": 2, "molecules_per_nm2": 1.1, "height_Å": 4.0, "bonds_to_the_face_of_its_largest_fragment": {"Si–N": {"for_each_molecule": 1.0, "mean_Å": 1.73}, "N–Ti": {"for_each_molecule": 1.0, "mean_Å": 2.36}}, "share_of_the_face_hidden_from_above": 0.72, "widest_opening_from_above_Å": 2.9, "widest_opening_with_one_missing_Å": 9.0, "energy_of_adding_the_first_eV": {"r²SCAN+rVV10": -1.53, "rev-vdW-DF2": -1.19, "optB88-vdW": -1.41, "spread": "0.34 eV (22%)"}, "loss_by_heat": {"equation": "C₄H₁₂NSi* → CH₃* + C₃H₉NSi*", "doubts": ["Only the scission of one of each molecule's Si–C bonds was searched. Its other bonds may part far sooner.", "Some of these results are doubtful; see the notes after them."], "reaction_energy_eV": {"r²SCAN+rVV10": 1.44, "rev-vdW-DF2": 1.49, "optB88-vdW": 1.44, "spread": "0.05 eV (3%)"}, "vibrations": "calculated and estimated", "log10_rate_of_crossing_its_top_per_molecule_per_second": {"r²SCAN+rVV10": [-3.3, 0.3, 2.7], "rev-vdW-DF2": [-3.5, 0.2, 2.5], "optB88-vdW": [-3.6, 0.1, 2.4], "spread": [0.3, 0.2, 0.3]}, "notes_on_the_results": {"doubts": ["By r²SCAN+rVV10 at 400 °C its product mostly falls back, so its rate of crossing is an upper limit on its decomposing by this path.", "In C₄H₁₂NSi* → CH₃* + C₃H₉NSi* nothing was followed to the gas. Its products lie where the path ended, which may be far above their lowest places. So the molecule may decompose nearly as fast as it crosses that top."]}}, "loss_by_H₂": {"equation": "C₄H₁₂NSi* + H₂ → C₄H₁₃NSi + H*", "reaction_energy_with_the_by_product_in_the_gas_eV": {"r²SCAN+rVV10": 2.09, "rev-vdW-DF2": 1.86, "optB88-vdW": 2.05, "spread": "0.23 eV (11%)"}, "vibrations": "calculated", "log10_rate_per_molecule_per_second": {"r²SCAN+rVV10": [-19.1, -14.0, -10.7], "rev-vdW-DF2": [-18.4, -13.4, -10.2], "optB88-vdW": [-18.4, -13.4, -10.2], "spread": [0.7, 0.6, 0.5]}, "notes_on_the_results": {"doubts": ["Bonds other than its own changed too, and the energies include that."]}}}, "SiO₂": {"form": "a layer of SiC₄H₁₂N from SiMe₂(NMe₂)₂, held by Si–O bonds, in place of some of the face's H (SiMe₂(NMe₂)₂ + H* → SiC₄H₁₂N* + C₂H₇N)", "molecules_in_the_cell": 3, "molecules_per_nm2": 2.1, "height_Å": 3.8, "bonds_to_the_face": {"Si–O": {"for_each_molecule": 1.0, "mean_Å": 1.68}}, "share_of_the_face_hidden_from_above": 0.74, "widest_opening_from_above_Å": 4.0, "widest_opening_with_one_missing_Å": 6.1, "face's_protons_left_in_the_cell": {"O–H": 3}, "energy_of_adding_the_first_eV": {"r²SCAN+rVV10": -1.47, "rev-vdW-DF2": -1.4, "optB88-vdW": -1.56, "HSE06-D3(BJ)": -1.49, "ωB97M-V": -1.41, "spread": "0.16 eV (11%)"}, "loss_by_heat": {"equation": "C₄H₁₂NOSi* + H* → C₄H₁₃NOSi", "doubts": ["Some of these results are doubtful; see the notes after them."], "reaction_energy_with_the_by_product_in_the_gas_eV": {"r²SCAN+rVV10": 2.52, "rev-vdW-DF2": 2.26, "optB88-vdW": 2.59, "HSE06-D3(BJ)": 2.54, "ωB97M-V": 2.56, "spread": "0.33 eV (13%)"}, "vibrations": "calculated", "log10_rate_per_molecule_per_second": {"r²SCAN+rVV10": [-6.6, -2.2, 0.6], "rev-vdW-DF2": [-4.9, -0.9, 1.7], "optB88-vdW": [-5.7, -1.5, 1.2], "HSE06-D3(BJ)": [-6.3, -2.0, 0.8], "ωB97M-V": [-6.3, -1.9, 0.8], "spread": [1.7, 1.3, 1.1]}, "notes_on_the_results": {"doubts": ["Another proposed path, which might be lower, came to nothing in DFT.", "A path with a saddle 0.22 eV lower was passed over, for its poorer product or its other stages.", "The layer is crowded, in that its weakest molecule gains 0.5 eV less than a lone one in r²SCAN+rVV10. Any one molecule's loss can relieve that, so a fast loss may only thin the layer."]}}, "loss_by_H₂": {"equation": "C₄H₁₂NSi* + H₂ → C₄H₁₃NSi + H*", "doubts": ["Some of these results are doubtful; see the notes after them."], "reaction_energy_with_the_by_product_in_the_gas_eV": {"r²SCAN+rVV10": 1.38, "rev-vdW-DF2": 1.21, "optB88-vdW": 1.52, "HSE06-D3(BJ)": 1.34, "ωB97M-V": 1.49, "spread": "0.31 eV (22%)"}, "vibrations": "calculated", "log10_rate_per_molecule_per_second": {"r²SCAN+rVV10": [-21.8, -16.1, -12.6], "rev-vdW-DF2": [-20.7, -15.3, -11.9], "optB88-vdW": [-21.9, -16.3, -12.7], "HSE06-D3(BJ)": [-21.4, -15.9, -12.3], "ωB97M-V": [-23.6, -17.5, -13.7], "spread": [2.9, 2.2, 1.8]}, "notes_on_the_results": {"doubts": ["The layer is crowded, in that its weakest molecule gains 0.5 eV less than a lone one in r²SCAN+rVV10. Any one molecule's loss can relieve that, so a fast loss may only thin the layer."]}}}}, "precursor_on_a_full_layer": {"TiN(100)": {"note": "These take the layer as given, though r²SCAN+rVV10 doesn't show it to stay at 400 or 550 °C.", "cell": "1.78 nm², with 214 atoms in the slab and its layer, 2×2 k-points and a cutoff of 540 eV", "not_searched": ["No further reaction was searched, since in the learned potential the precursor reacts freely with the face itself."], "whole_molecule": {"held_by": "bonding of its O to the face's Ti, bonding of its Mo to the face's N and bonding of its Br to the face's Ti", "shortest_distances_Å": {"its Mo to the face's N": 2.19, "its O to the face's Ti": 1.87}, "height_of_its_Mo_above_the_undisturbed_layer's_highest_heavy_atom_Å": -0.9, "bader_charge_of_the_bound_molecule_e": -1.57, "binding_energy_eV": {"r²SCAN+rVV10": -4.1, "rev-vdW-DF2": -3.38, "optB88-vdW": -3.66, "spread": "0.72 eV (18%)"}, "vibrations": "estimated", "desorption": {"log10_prefactor_per_second_at_400_C": 19.1, "log10_rate_constant_per_second": {"r²SCAN+rVV10": [-19.7, -11.1, -5.6], "rev-vdW-DF2": [-12.8, -5.7, -1.2], "optB88-vdW": [-15.4, -7.7, -2.9], "spread": [6.9, 5.4, 4.4]}}}}, "SiO₂": {"note": "These take the layer as given, though r²SCAN+rVV10 doesn't show it to stay at 550 °C.", "cell": "1.45 nm², with 152 atoms in the slab and its layer, 1×1 k-points and a cutoff of 540 eV", "not_searched": ["The clean face's reaction O–H* + MoO₂Br₂ → O–MoOBr₂(OH)* wasn't searched here."], "whole_molecule": {"held_by": "bonding of its Mo to an inhibitor's N", "shortest_distances_Å": {"its Mo to an inhibitor's N": 2.38}, "height_of_its_Mo_above_the_undisturbed_layer's_highest_heavy_atom_Å": 1.9, "bader_charge_of_the_bound_molecule_e": -0.2, "binding_energy_eV": {"r²SCAN+rVV10": -0.86, "rev-vdW-DF2": -0.7, "optB88-vdW": -0.83, "HSE06-D3(BJ)": -0.81, "spread": "0.16 eV (19%)"}, "vibrations": "estimated", "desorption": {"log10_prefactor_per_second_at_400_C": 18.1, "log10_rate_constant_per_second": {"r²SCAN+rVV10": [10.0, 11.9, 13.0], "rev-vdW-DF2": [11.5, 13.0, "at once"], "optB88-vdW": [10.2, 12.0, 13.1], "HSE06-D3(BJ)": [10.5, 12.2, "at once"], "spread": [1.5, 1.1, null]}}}, "fastest_reaction_by_r²SCAN+rVV10_at_400_C": {"equation": "O–H* + MoO₂Br₂ → O–MoO₂Br* + HBr", "doubts": ["Some of these results are doubtful; see the notes after them."], "sort": "exchange of its Br with the face's O–H", "lengths_at_its_top_Å": {"O–H, parting": 1.42, "H–Br, forming": 1.53, "Mo–O, forming": 2.04}, "reaction_energy_with_the_by_product_in_the_gas_eV": {"r²SCAN+rVV10": -0.08, "rev-vdW-DF2": 0.06, "optB88-vdW": -0.1, "HSE06-D3(BJ)": -0.08, "spread": "0.16 eV"}, "desorption_barrier_of_the_by_product_eV": "The products lie under 0.1 eV higher apart than where the path ended, which may be a strained state.", "vibrations": "from the clean face and estimated", "log10_prefactor_per_second_at_400_C": 13.2, "notes_on_the_results": {"doubts": ["Its saddle is so flat that the precursor's and the reacting atoms' vibrations show no unstable mode, so it may be only a shoulder."]}}, "other_reactions": [{"equation": "O–[C₄H₁₂NSi]* + MoO₂Br₂ → O–MoOBr₂(O[C₄H₁₂NSi])*, where the inhibitor's group is in square brackets", "r²SCAN+rVV10": {"reaction_energy_eV": -0.31}, "notes_on_the_results": {"doubts": ["At 400 °C its product mostly falls back."]}}]}}, "precursor_on_a_layer_with_one_molecule_missing": {"TiN(100)": {"note": "These take the layer as given, though r²SCAN+rVV10 doesn't show it to stay at 400 or 550 °C.", "cell": "1.78 nm², with 187 atoms in the slab and its layer, 2×2 k-points and a cutoff of 540 eV", "not_searched": ["No further reaction was searched, since in the learned potential the precursor reacts freely with the face itself."], "whole_molecule": {"held_by": "bonding of its O to the face's Ti, bonding of its Mo to the face's N and bonding of its Br to the face's Ti", "shortest_distances_Å": {"its Mo to the face's N": 2.05, "its O to the face's Ti": 1.9}, "height_of_its_Mo_above_the_undisturbed_layer's_highest_heavy_atom_Å": -1.0, "bader_charge_of_the_bound_molecule_e": -1.66, "binding_energy_eV": {"r²SCAN+rVV10": -5.11, "rev-vdW-DF2": -4.35, "optB88-vdW": -4.59, "spread": "0.76 eV (15%)"}, "vibrations": "estimated", "desorption": {"log10_prefactor_per_second_at_400_C": 19.1, "log10_rate_constant_per_second": {"r²SCAN+rVV10": [-29.5, -18.6, -11.8], "rev-vdW-DF2": [-22.1, -12.9, -7.1], "optB88-vdW": [-24.4, -14.7, -8.6], "spread": [7.4, 5.7, 4.7]}}}, "fastest_reaction_by_r²SCAN+rVV10_at_400_C": {"equation": "MoO₂Br₂ → MoO₂Br* + Br*", "doubts": ["Some of these results are doubtful; see the notes after them."], "sort": "scission of its Mo–Br bond", "lengths_at_its_top_Å": {"Mo–Br, parting": 4.0}, "reaction_energy_eV": {"r²SCAN+rVV10": -4.54, "rev-vdW-DF2": -3.79, "optB88-vdW": -4.07, "spread": "0.75 eV (17%)"}, "vibrations": "from the clean face and estimated", "log10_prefactor_per_second_at_400_C": 13.2, "notes_on_the_results": {"doubts": ["By r²SCAN+rVV10 at 400 °C its product mostly falls back, so its rate rests on the assumed further step, and would be higher if that is quicker."]}}}, "SiO₂": {"note": "These take the layer as given, though r²SCAN+rVV10 doesn't show it to stay at 550 °C.", "cell": "1.45 nm², with 135 atoms in the slab and its layer, 1×1 k-points and a cutoff of 540 eV", "doubts": ["Some of these results are doubtful; see the notes after them."], "not_searched": ["The clean face's reaction O–H* + MoO₂Br₂ → O–MoOBr₂(OH)* wasn't searched here."], "whole_molecule": {"held_by": "bonding of its Mo to an inhibitor's N", "shortest_distances_Å": {"its Mo to an inhibitor's N": 2.37}, "height_of_its_Mo_above_the_undisturbed_layer's_highest_heavy_atom_Å": 0.7, "bader_charge_of_the_bound_molecule_e": -0.21, "binding_energy_eV": {"r²SCAN+rVV10": -0.78, "rev-vdW-DF2": -0.61, "optB88-vdW": -0.77, "HSE06-D3(BJ)": -0.79, "spread": "0.18 eV (23%)"}, "vibrations": "estimated", "desorption": {"log10_prefactor_per_second_at_400_C": 17.9, "log10_rate_constant_per_second": {"r²SCAN+rVV10": [10.4, 12.1, 13.1], "rev-vdW-DF2": [12.0, "at once", "at once"], "optB88-vdW": [10.5, 12.2, 13.2], "HSE06-D3(BJ)": [10.3, 12.0, 13.0], "spread": [1.7, null, null]}}}, "fastest_reaction_by_r²SCAN+rVV10_at_400_C": {"equation": "O–H* + MoO₂Br₂ → O–MoO₂Br* + HBr", "doubts": ["Its way in between the inhibitors wasn't followed all the way from the gas, and may have a higher point.", "Some of these results are doubtful; see the notes after them."], "sort": "exchange of its Br with the face's O–H", "lengths_at_its_top_Å": {"O–H, parting": 1.47, "H–Br, forming": 1.53, "Mo–O, forming": 2.03}, "reaction_energy_with_the_by_product_in_the_gas_eV": {"r²SCAN+rVV10": -0.14, "rev-vdW-DF2": 0.0, "optB88-vdW": -0.2, "HSE06-D3(BJ)": -0.15, "spread": "0.20 eV (143%)"}, "vibrations": "from the clean face and estimated", "log10_prefactor_per_second_at_400_C": 12.9, "notes_on_the_results": {"doubts": ["Its saddle wasn't followed down to the reactants and the products.", "Its saddle is so flat that the precursor's and the reacting atoms' vibrations show no unstable mode, so it may be only a shoulder.", "The search met a form of the layer that lies 0.30 eV below the one that it was given, and its energies count from that."]}}, "other_reactions": [{"equation": "O–[C₄H₁₂NSi]* + MoO₂Br₂ → O–MoOBr₂(O[C₄H₁₂NSi])*, where the inhibitor's group is in square brackets", "doubts": ["Some of these results are doubtful; see the notes after them."], "r²SCAN+rVV10": {"reaction_energy_eV": -0.6}, "notes_on_the_results": {"doubts": ["At 400 °C its product mostly falls back.", "Its saddle wasn't followed down to the reactants and the products.", "The search met a form of the layer that lies 0.30 eV below the one that it was given, and its energies count from that."]}}, {"equation": "O–H* + MoO₂Br₂ → O–MoO₂Br* + HBr, at another place", "r²SCAN+rVV10": {"reaction_energy_with_the_by_product_in_the_gas_eV": 0.18}, "notes_on_the_results": {"doubts": ["The search met a form of the layer that lies 0.30 eV below the one that it was given, and its energies count from that."]}}], "notes_on_the_results": {"doubts": ["The search met a form of the layer that lies 0.30 eV below the one that it was given, and its energies count from that.", "D3's coefficients for Mo switch near these structures, by a step of about 0.09 eV for each such atom, so HSE06-D3(BJ)'s values are less sure."]}}}, "comparison": {"about": "These are calculated steps on ideal slabs, and no forecast of whether or where a film grows, even where the methods agree. A rule that we built on such steps called 22 of 50 published cases of selective deposition rightly (44%), where always saying “no selectivity” gets 25. What follows comes from the same states as the rates above. The precursor's uptake is how often an empty site gains it for at least a second. Where the bound molecule stays that long, every collision is assumed to count, less any that a calculated saddle before that state turns back. Otherwise it's the collisions times the chance of its likeliest reaction that leaves its central atom there. It has a range where a product can fall back or carry that atom off, or where the whole molecule, if it ignored its neighbours, would fill most sites but leaves within a second, as the further step that uses that state up takes a second or no time. Where r²SCAN+rVV10 has a by-product leave within that second, its calculated exit is the further step, and gives no range. By our own criterion the inhibitor stays where a lone molecule takes the layer's form within 100 s at 100 Pa, and then can't return to the gas within a second. A form that loses an H to a metal, or an acidic one to a bare metallic nitride's N or a metal's adsorbed O (whose hop to the metal is assumed), stays instead unless it's over 0.2 eV uphill in free energy, with that H adsorbed or gone as H₂ at 0.1 Pa, and always where we lack the H's energy. The layer is then taken to be complete, unless heat removes one of its molecules, or takes one over the top of a scission on a metal (other than a β hydrogen's), within a second, which may only thin it, and the precursor then has no rate. Nor has it where a form that wouldn't last crosses such a top, or loses one of two fragments other than H, sooner than it returns to the gas. Otherwise, where no form stays the surface is taken to be clean, though a few molecules may still break there, and where only another form does, whose layer wasn't calculated, the precursor has no rate. A layer is full by our own cut-off on what a further molecule gains, and a missing molecule's site is as it was before the inhibitor came. Further bonds, cross-links and reactions of a molecule's leftover ligands are left out, and only a few sorts of loss were searched. A form that has given off a by-product is assumed not to return, though on a hydroxylated oxide it might, by taking a neighbouring OH's proton.", "the_inhibitor's_fate": {"TiN(100)": {"note": "These leave out a possible way of decomposing, which wasn't searched.", "r²SCAN+rVV10": ["stays", "doesn't stay", "doesn't stay"], "rev-vdW-DF2": ["doesn't stay", "doesn't stay", "doesn't stay"], "optB88-vdW": ["stays", "doesn't stay", "doesn't stay"]}, "SiO₂": {"r²SCAN+rVV10": ["stays", "stays", "thins or decomposes"], "rev-vdW-DF2": ["stays", "stays", "thins or decomposes"], "optB88-vdW": ["stays", "stays", "thins or decomposes"], "HSE06-D3(BJ)": ["stays", "stays", "thins or decomposes"], "ωB97M-V": ["stays", "stays", "thins or decomposes"]}}, "log10_of_the_precursor's_uptake_on_TiN(100)_over_that_on_SiO₂": {"without the inhibitor": {"r²SCAN+rVV10": ["2.2 to 4.6", "2.8 to 4.7", "3.2 to 4.7"], "rev-vdW-DF2": ["3.4 to 6.5", "3.8 to 6.2", "4.0 to 6.0"], "optB88-vdW": ["2.3 to 5.2", "2.9 to 5.1", "3.2 to 5.1"], "spread": [1.9, 1.5, 1.3]}}, "at_400_C": {"the inhibitor": "By r²SCAN+rVV10, on TiN(100) the inhibitor doesn't stay, and on SiO₂ it stays. On SiO₂ heat removes a better-held molecule of the layer in very roughly 10^2 s (C₄H₁₂NOSi* + H* → C₄H₁₃NOSi, +2.5 eV), which may only thin it, as it's crowded. What that leaves can differ from the calculated gap. On SiO₂ one more molecule would still lower the free energy, by up to 0.5 eV, so a real layer may be denser, and may block better. On SiO₂ each of its molecules keeps a reactive group on its Si, whose further reactions are left out.", "without the inhibitor": "By r²SCAN+rVV10, on TiN(100) the precursor binds by 4.9 eV and stays, and is assumed to be taken up at every collision, which is an upper limit, as any barrier on its way in is left out. On SiO₂ the precursor is taken up by reacting (O–H* + MoO₂Br₂ → O–MoO₂Br* + HBr), at about 10^-1 s⁻¹, or at about 10^1 s⁻¹ if the product of another path (O–H* + MoO₂Br₂ → O–MoOBr₂(OH)*), which can fall back, is used up at once. Its calculated uptake is at least tenfold faster on TiN(100) by all 3 methods."}}, "run_times": {"about": "Measured hours of all the calculations that this pair draws on, most of which other records share. A card is a GPU.", "programs": ["dft", "dft", "PET-MAD-S 1.6.0", "simple-dftd3 1.7"], "r²SCAN+rVV10": {"core_hours": 1292.49}, "rev-vdW-DF2": {"core_hours": 113.84}, "optB88-vdW": {"core_hours": 127.31}, "HSE06-D3(BJ)": {"core_hours": 40.68, "card_hours": 0.1}, "ωB97M-V": {"core_hours": 26.39, "card_hours": 0.18}, "searches, and other runs": {"core_hours": 626.73, "card_hours": 0.24}}}